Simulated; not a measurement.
{"material": "amorphous SiO₂/largely crystalline HfO₂ with an oxide layer of 50% Ta and 50% W, at 3.6×10¹⁴ cations/cm²", "family": "thinner and thicker dipole layers between amorphous silica and largely crystalline hafnia", "design": {"dopant": "W", "codopant": "Ta", "share": 50, "cations": 4}, "added_cations_1e14_per_cm2": {"Ta": 1.81, "W": 1.81}, "method": "Learned potentials made this structure. NEP89 quenched the two films, and PET-MAD relaxed them, and then, with every mass set to 25 u, melted the middle of the stack at 5000 K, held it at 3200 K for 4.5 ps, cooled it to 1400 K in 9 ps and then to 100 K, and relaxed it. r²SCAN at 500 eV (PAW, Γ point, dipole correction) then relaxed it for up to 12 steps, towards 0.12 eV/Å. Atoms tagged 0 stayed where the potentials put them, and those tagged 2 moved as one body. The undoped stacks' and crystalline oxides' values were calculated beforehand in the DFT code, with the same PAW files. A threshold shift is the vacuum step of a blank, which is the same stack with a layer of HfO₂, less this stack's. The blank's layer has as many cations as this one. What HSE06 adds to the blank is taken from a blank with eight. No cell was tested for whether bonds still join the silica to the hafnia.", "check_against_measurements": "At this dose the method failed its check. With La, Al and Y, mean shifts from the blank were 0.165 V off, where predicting no shift gives 0.166, though the three came out in the measured order. From the stack with no layer, which wasn't the check's zero, they were 0.05 V off. The measured values were interpolated or scaled from other doses, and the other elements and quantities are unchecked at this one. Measured with Ta alone, in other stacks: about +0.1 V from a cap of unknown dose (Sato et al., VLSI Symposium 2008). No measured shift was compared for W.", "limits": "There is no silicon channel, gate metal or fixed charge, and the layer was put at the interface by hand. The potentials have no explicit long-range electrostatics. PET-MAD's energies favour large dipoles more than r²SCAN's do, so it probably exaggerates differences between layers. The slab's free faces can set its gap. The melt's height is fixed by an assumed volume for each oxide, which the added thickness mostly repeats.", "note": "This is one small glass. Its step scatters from glass to glass by 0.6 to 1.2 V, depending on the layer, so only the mean of many is a prediction. A state's shares are as the DFT code divides it among the atoms, and another division would give other shares.", "zero_of_the_shifts": "The blank only adds HfO₂ to HfO₂, which should shift nothing, yet its vacuum step lies 0.21 ± 0.05 V from that of the stack with no layer, for an unknown cause. So the zero of these shifts is unsure by about that much, and those from the blank were mostly more negative than the measured ones. This layer's mean shift is negative from the blank and positive from the stack with no layer, so the calculation doesn't show which way it moves a threshold.", "threshold_shift_of_all_cells_V": {"mean": -0.165, "standard_error": 0.078, "cells": 126, "mean_from_the_stack_with_no_layer": 0.047}, "r2SCAN": {"vacuum_step_hafnia_less_silica_eV": -1.772, "slab_gap_eV": 3.493, "highest_filled_state_shares": {"O": 0.96, "Si": 0.01, "Hf": 0.01, "W": 0.01, "Ta": 0.02}, "lowest_empty_state_shares": {"O": 0.4, "Si": 0.01, "Hf": 0.06, "W": 0.53, "Ta": 0.0}, "threshold_shift_V": 1.108, "largest_force_left_eV_per_angstrom": 0.112, "dopants": {"Ta": {"effective_coordination_number": 4.26, "oxygen_bond_angstrom": 1.899, "share_of_its_oxygens_on_Si": 0.22, "share_of_its_oxygens_on_Hf": 0.56}, "W": {"effective_coordination_number": 4.74, "oxygen_bond_angstrom": 1.857, "share_of_its_oxygens_on_Si": 0.27, "share_of_its_oxygens_on_Hf": 0.45}}, "Si_O_Si_bridges": 45, "oxygens_on_one_Si": 6, "O_O_bonds": 0}, "structure_from_the_learned_potentials": {"cell_angstrom": [10.5, 10.5, 28.0], "elements": "O O O O O O O O O Si O O Si Si O Si Si Si O O O O O O O Si O O O O O Si O O O O O O O O O O Si Si Si O Si O O O Si O O O Si Si O O Si Si Si O Si O Si Si O O Si O Si Si O Hf O O Hf Hf Hf O O Hf Hf O O O O Hf O O O O Hf Hf Hf Hf Hf O O O O Hf Hf O O O Hf O Hf O O O Hf Hf O O Hf O O Hf O Hf O O O Hf Hf O O O O O O Hf O O O O O O O O O O O O O O O O O O O W Ta Ta W O O", "tags": "011011101101010001010010001001110010000111001101111111010001000001001111211122121221111211221111112221122222122211212222221212211111221222121111111111111111111", "positions_angstrom": [[2.528, 2.356, 7.613], [3.908, 9.023, 9.264], [9.365, 0.619, 10.138], [9.384, 2.866, 5.34], [2.202, 4.846, 10.687], [8.702, 4.382, 12.098], [1.759, 10.394, 17.395], [5.701, 1.542, 7.998], [4.859, 2.021, 10.545], [2.369, 8.49, 9.458], [9.777, 0.232, 5.61], [2.314, 7.551, 10.781], [1.121, 2.605, 8.387], [9.502, 3.139, 12.724], [4.651, 5.591, 5.07], [5.046, 5.304, 8.225], [5.757, 1.38, 6.385], [10.094, 9.776, 9.585], [10.267, 6.33, 7.426], [8.662, 1.823, 12.269], [6.161, 8.542, 7.728], [0.676, 4.146, 8.23], [5.362, 8.88, 12.786], [8.3, 8.687, 6.058], [2.06, 7.514, 8.211], [2.782, 2.344, 5.994], [3.817, 0.635, 12.593], [6.246, 7.569, 5.285], [6.214, 5.723, 7.193], [9.759, 8.676, 10.718], [1.248, 9.695, 9.47], [9.112, 5.575, 11.108], [2.756, 3.814, 5.306], [6.211, 10.37, 5.911], [7.384, 2.333, 9.9], [10.495, 1.789, 7.546], [9.468, 9.701, 8.064], [2.093, 6.323, 5.901], [4.251, 1.66, 5.772], [7.954, 9.036, 12.613], [1.445, 2.356, 9.946], [6.284, 8.476, 10.369], [6.706, 8.83, 6.231], [8.045, 3.649, 5.927], [6.584, 9.245, 11.769], [5.349, 2.708, 13.189], [3.29, 5.213, 5.889], [8.24, 6.808, 11.614], [0.489, 3.26, 12.138], [4.873, 6.621, 9.145], [4.326, 2.076, 12.06], [5.534, 4.02, 9.063], [6.796, 0.291, 11.294], [0.115, 6.126, 11.175], [1.117, 7.121, 6.94], [8.062, 1.232, 10.885], [1.428, 1.684, 5.346], [7.371, 4.934, 5.098], [9.78, 4.975, 8.192], [1.775, 3.358, 11.19], [6.162, 5.963, 5.587], [6.855, 2.518, 5.95], [9.676, 9.382, 6.494], [8.59, 4.231, 7.366], [10.389, 1.69, 5.914], [5.326, 8.188, 9.098], [3.717, 4.89, 7.419], [0.492, 8.458, 6.248], [9.17, 8.062, 12.137], [8.971, 5.17, 9.564], [5.861, 2.466, 9.341], [1.691, 6.208, 11.428], [3.532, 9.093, 22.93], [3.471, 4.201, 17.376], [0.007, 2.89, 18.969], [5.401, 0.297, 17.401], [1.782, 2.693, 22.499], [1.783, 7.942, 22.497], [0.098, 4.353, 17.464], [7.034, 6.652, 22.866], [3.578, 5.538, 19.276], [3.532, 5.278, 21.399], [5.283, 7.941, 22.498], [3.567, 0.314, 19.193], [9.52, 3.045, 14.317], [6.776, 4.315, 15.253], [7.009, 5.564, 19.234], [0.036, 0.028, 21.399], [8.787, 5.535, 17.356], [2.222, 8.73, 13.409], [0.03, 3.843, 22.923], [5.281, 9.408, 21.11], [1.724, 1.567, 18.692], [5.341, 1.697, 18.817], [5.256, 6.858, 18.763], [7.071, 4.368, 17.577], [8.766, 1.669, 15.494], [7.074, 8.033, 19.164], [0.033, 6.654, 22.866], [3.534, 1.403, 22.872], [1.783, 4.157, 21.108], [7.003, 9.477, 17.789], [3.742, 9.619, 17.405], [8.785, 9.412, 21.106], [1.785, 1.43, 20.918], [8.786, 6.683, 20.912], [8.782, 2.691, 22.492], [0.034, 9.095, 22.923], [8.825, 1.726, 18.853], [7.03, 3.842, 22.919], [5.279, 1.429, 20.912], [7.034, 1.402, 22.863], [8.879, 7.004, 18.75], [1.8, 6.832, 18.871], [5.282, 6.68, 20.914], [8.494, 0.449, 17.272], [5.281, 2.692, 22.493], [8.782, 4.16, 21.104], [8.788, 1.432, 20.91], [0.032, 5.277, 21.397], [1.785, 6.679, 20.914], [7.033, 0.025, 21.397], [10.442, 0.33, 19.107], [3.533, 3.844, 22.925], [5.415, 8.29, 17.259], [7.032, 5.277, 21.397], [3.533, 0.026, 21.403], [1.856, 5.448, 17.424], [6.778, 1.504, 15.093], [3.848, 9.951, 15.398], [5.266, 5.397, 17.352], [5.614, 2.856, 17.033], [1.786, 9.406, 21.106], [8.784, 7.944, 22.494], [7.041, 0.319, 19.341], [3.532, 6.652, 22.869], [0.033, 1.402, 22.869], [5.28, 4.158, 21.103], [8.702, 8.476, 17.232], [7.033, 9.093, 22.923], [7.098, 2.891, 19.018], [0.023, 5.554, 19.23], [10.189, 7.741, 13.325], [3.375, 8.039, 18.651], [3.004, 2.951, 12.122], [0.528, 8.395, 15.844], [8.85, 3.01, 17.011], [0.366, 5.655, 15.351], [2.684, 7.062, 15.436], [10.233, 0.358, 15.556], [1.922, 6.117, 13.015], [1.677, 2.953, 17.141], [0.231, 8.068, 18.581], [1.184, 7.009, 14.548], [10.4, 9.628, 17.009], [3.774, 9.566, 13.609], [5.649, 3.002, 15.03], [3.956, 3.6, 15.404], [3.588, 2.794, 18.798]]}, "structure_after_r2SCAN": {"cell_angstrom": [10.5, 10.5, 28.0], "elements": "O O O O O O O O O Si O O Si Si O Si Si Si O O O O O O O Si O O O O O Si O O O O O O O O O O Si Si Si O Si O O O Si O O O Si Si O O Si Si Si O Si O Si Si O O Si O Si Si O Hf O O Hf Hf Hf O O Hf Hf O O O O Hf O O O O Hf Hf Hf Hf Hf O O O O Hf Hf O O O Hf O Hf O O O Hf Hf O O Hf O O Hf O Hf O O O Hf Hf O O O O O O Hf O O O O O O O O O O O O O O O O O O O W Ta Ta W O O", "tags": "011011101101010001010010001001110010000111001101111111010001000001001111211122121221111211221111112221122222122211212222221212211111221222121111111111111111111", "positions_angstrom": [[2.528, 2.356, 7.613], [3.928, 9.041, 9.24], [9.399, 0.656, 10.142], [9.384, 2.866, 5.34], [2.272, 4.858, 10.607], [8.675, 4.445, 12.051], [1.886, 10.685, 17.196], [5.701, 1.542, 7.998], [4.852, 2.007, 10.473], [2.387, 8.522, 9.421], [9.777, 0.232, 5.61], [2.336, 7.582, 10.741], [1.121, 2.605, 8.387], [9.547, 3.246, 12.65], [4.651, 5.591, 5.07], [5.046, 5.304, 8.225], [5.757, 1.38, 6.385], [10.122, 9.816, 9.565], [10.267, 6.33, 7.426], [8.721, 1.89, 12.273], [6.161, 8.542, 7.728], [0.676, 4.146, 8.23], [5.404, 8.865, 12.761], [8.3, 8.687, 6.058], [2.06, 7.514, 8.211], [2.782, 2.344, 5.994], [3.916, 0.638, 12.524], [6.246, 7.569, 5.285], [6.214, 5.723, 7.193], [9.801, 8.715, 10.698], [1.274, 9.734, 9.43], [9.124, 5.627, 11.066], [2.756, 3.814, 5.306], [6.211, 10.37, 5.911], [7.406, 2.353, 9.9], [10.495, 1.789, 7.546], [9.468, 9.701, 8.064], [2.093, 6.323, 5.901], [4.251, 1.66, 5.772], [7.994, 9.07, 12.612], [1.466, 2.333, 9.93], [6.316, 8.518, 10.348], [6.706, 8.83, 6.231], [8.045, 3.649, 5.927], [6.623, 9.267, 11.757], [5.4, 2.822, 13.018], [3.29, 5.213, 5.889], [8.283, 6.872, 11.586], [0.493, 3.39, 12.007], [4.891, 6.625, 9.154], [4.348, 2.098, 11.987], [5.555, 4.029, 9.057], [6.844, 0.324, 11.318], [0.147, 6.132, 11.097], [1.117, 7.121, 6.94], [8.098, 1.27, 10.894], [1.428, 1.684, 5.346], [7.371, 4.934, 5.098], [9.78, 4.975, 8.192], [1.813, 3.383, 11.12], [6.162, 5.963, 5.587], [6.855, 2.518, 5.95], [9.676, 9.382, 6.494], [8.59, 4.231, 7.366], [10.389, 1.69, 5.914], [5.34, 8.194, 9.097], [3.717, 4.89, 7.419], [0.492, 8.458, 6.248], [9.21, 8.118, 12.109], [8.947, 5.201, 9.539], [5.888, 2.476, 9.319], [1.726, 6.213, 11.329], [3.684, 9.393, 22.707], [3.623, 4.463, 17.145], [0.165, 3.164, 18.725], [5.535, 0.569, 17.184], [1.935, 2.992, 22.277], [1.936, 8.241, 22.274], [0.249, 4.636, 17.177], [7.187, 6.952, 22.643], [3.743, 5.817, 19.064], [3.684, 5.577, 21.176], [5.435, 8.24, 22.275], [3.711, 0.598, 18.993], [9.678, 3.245, 14.233], [6.883, 4.553, 14.968], [7.166, 5.839, 19.0], [0.188, 0.327, 21.176], [8.919, 5.807, 17.125], [2.186, 8.814, 13.26], [0.183, 4.143, 22.7], [5.434, 9.707, 20.887], [1.858, 1.869, 18.466], [5.492, 1.976, 18.596], [5.404, 7.119, 18.538], [7.224, 4.633, 17.34], [8.857, 1.837, 15.311], [7.224, 8.308, 18.953], [0.186, 6.953, 22.643], [3.686, 1.703, 22.649], [1.936, 4.456, 20.885], [7.148, 9.742, 17.583], [3.879, 9.895, 17.253], [8.937, 9.711, 20.883], [1.937, 1.73, 20.695], [8.938, 6.982, 20.689], [8.935, 2.99, 22.27], [0.186, 9.394, 22.701], [8.98, 2.019, 18.635], [7.182, 4.141, 22.696], [5.432, 1.728, 20.689], [7.186, 1.701, 22.64], [9.022, 7.264, 18.532], [1.936, 7.091, 18.662], [5.435, 6.979, 20.692], [8.634, 0.722, 17.085], [5.433, 2.991, 22.27], [8.934, 4.46, 20.882], [8.941, 1.731, 20.687], [0.184, 5.576, 21.175], [1.938, 6.978, 20.692], [7.185, 0.325, 21.174], [10.582, 0.612, 18.908], [3.685, 4.144, 22.703], [5.552, 8.566, 17.07], [7.184, 5.576, 21.175], [3.685, 0.326, 21.18], [2.023, 5.701, 17.237], [6.884, 1.731, 14.927], [3.871, 10.108, 15.247], [5.422, 5.669, 17.122], [5.733, 3.128, 16.816], [1.938, 9.705, 20.883], [8.936, 8.243, 22.271], [7.18, 0.596, 19.121], [3.685, 6.951, 22.647], [0.185, 1.702, 22.647], [5.433, 4.458, 20.88], [8.857, 8.745, 17.032], [7.186, 9.392, 22.7], [7.235, 3.175, 18.796], [0.161, 5.829, 18.998], [10.251, 7.788, 13.275], [3.506, 8.302, 18.441], [2.994, 2.923, 12.082], [0.758, 8.545, 15.728], [8.967, 3.254, 16.794], [0.492, 5.809, 15.259], [2.888, 7.192, 15.187], [10.302, 0.471, 15.291], [1.973, 6.141, 12.918], [1.83, 3.215, 16.89], [0.372, 8.338, 18.407], [1.328, 7.145, 14.398], [10.575, 9.846, 16.795], [3.79, 9.569, 13.51], [5.755, 3.233, 14.823], [4.079, 3.872, 15.182], [3.728, 3.066, 18.573]]}, "run_times": ["melt and quench of 2 cells with the learned potential PET-MAD, 64 runs (159 atoms): 2,509 to 5,052 s each on 4 vCPUs (AMD EPYC, Intel Xeon).", "r²SCAN relaxation, 128 runs (159 atoms): 104 to 680 s each on 16 vCPUs (AMD EPYC, Intel Xeon).", "HSE06 single point, 4 runs (159 atoms): 399 to 726 s each on 16 vCPUs (AMD EPYC)."]}